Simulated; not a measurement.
{"series": "Guests put into the same voids of amorphous Ru₅₀Zr₅₀, in which only the guest changes", "guest": "P", "host": "amorphous Ru₅₀Zr₅₀", "what": "One extra P atom, put in turn into each cell's roomiest void and the roomiest that lies 4.5 Å or more from that, and the lowest way that was found out of the place in which it comes to rest. That can be the site of a host atom, which it has pushed away. These are single hops, often uphill or with neighbours moving too, and not a path across the film.", "method": "Plane-wave PAW DFT in our DFT code, in neutral cells at the host's own lattice, with a Gaussian smearing of 0.1 eV and no vibrational terms. r²SCAN relaxed the atoms to about 0.025 eV/Å, and ran climbing-image elastic bands to 0.06, at the one k-point (¼, ¼, ¼) and without the program's default test that a top has only one unstable direction. Its energies are single points with a search for lower electronic states, on a shifted 2×2×2 mesh, with a smooth cutoff centred on 510 eV, and are extrapolated to no smearing. PBEsol and RPBE have the same structures, scaled to the host's volume in that functional, with no relaxation or search of their own, so a very low barrier can come out negative. They start from r²SCAN's state, or for a foreign guest from V to Ni afresh, with a moment on it.", "search": "The learned potential PET-MAD-S 1.6 let the guest fall, up to six times, to any lower state that it found within 2 Å or behind a barrier under 0.3 eV. It then pulled it in up to 16 directions until it rested in a well 2 Å or more away, and relaxed up to six of those paths. r²SCAN ran up to four of the lowest. From r²SCAN's start, another learned potential then made bands to up to 32 points around the guest, and r²SCAN ran up to three of the lowest. Where r²SCAN met a lower start, both searches proposed again from there, for up to six rounds in all. r²SCAN's lowest band from the last start that moves the guest 1.8 Å or more is given, with any that ends in a well preferred.", "definitions": "The solution energy is the cell's with the guest, less the host's and that of an atom of the guest's element. Where the host relaxed to a lower state once the guest was taken out, that state is the reference (host_settled_by_eV). The barrier is the path's top over its start, and the top over the element is the sum of those two. Any settling of the glass along the path counts in its top and end. An element's reference is its crystal, relaxed in each functional: black P, which swells by over 30% in RPBE. A rate is (kT/h) exp(−barrier/kT), with that prefactor assumed, for a guest that is already at the start. It ignores the hop back, and so is no rate of diffusion. Neighbours lie within 0.45 Å of the sum of the two covalent radii. Charges and volumes are Bader's, and are null where the program warned of unstable basins at or beside the guest, and for Be, whose charges proved erratic. Moments are Hirshfeld's, and in a host that is otherwise no magnet a small one on the cell alone may be an artefact. atoms_near lists those within 3.6 Å of the guest, by their x, y and z from it in Å. band is at the one k-point, and gives each image's distance of the guest from its start in Å, and its energy in eV. Of the other bands, an unfinished one was usually stopped as too high, so its top is no saddle, and one to no well ends under 0.05 eV below its top. band's_warnings are the program's own codes. estimated_change_at_a_relaxed_volume_eV comes from the pressures and the bulk modulus, and isn't included in any value.", "lab_check": "This missed its check. In 16 scored cases in glasses of metals alone, the main method's mean barrier was on average 48% from the measured activation energy of diffusion (Hahn et al., 1987; Dörner and Mehrer, 1991; Sharma et al., 1994; Faupel et al., 2003; Rigoni et al., 2024), and too low in all, where our mark was 20%. So these single hops' barriers and rates shouldn't be taken for those of long-range diffusion. Changes between guests in one glass were off by a mean of 0.18 eV, or 65% of their measured size, and 8 of the 8 over 0.3 eV had the right sign. Ag's mean barrier in CuZr was 32% over a doubtful measurement that we had set aside beforehand. No solution energy was checked.", "known_errors": "Sites differ, so in nitrides and carbides a case's mean solution energy has a standard error of about 0.24 eV (34% of its typical size), and its mean barrier one of 0.23 eV (18%). In other hosts those are 0.16 eV (26%) and 0.18 eV (16%). A missed path leaves a barrier too high, and a missed site leaves a solution energy too high and usually its barrier too low. A settling of the glass that no run exposed counts as binding, and leaves a solution energy too low. The later rounds of the search lowered the first round's top by over 0.1 eV in 161 of 791 voids. In 5% of hops the motion across the top is chiefly the host's, so the barrier of the guest's own step may differ. In 15 cases, a search twice as hard from another seed moved 90 solution energies by a mean of 0.24 eV (31% of their mean size): 22 down and 14 up by over 0.1 eV, and at worst by 2.0. It moved 88 barriers by a mean of 0.29 eV (22% of their mean size): 22 down and 24 up by over 0.1 eV, and at worst by 2.5. It moved those 15 cases' mean barriers by a mean of 0.16 eV (12% of their mean size). Going from the one k-point to the mesh moved 1309 barriers of voids and vacancies by a mean of 0.05 eV (5% of their mean size), and a 3×3×3 mesh then moved 16 voids' barriers by a mean of 0.02 eV (1% of their mean size). VASP's r²SCAN, on the same structures, differed from 23 barriers by a mean of 0.005 eV (0.5% of their mean size). The test of a top's order left 13 voids' barriers unchanged, 12 of them in metallic glasses. Three more, in trial cells of nitrides, gave no comparison, as the repeat found a lower start. No larger cell was tried.", "the_host": {"cells": "3 periodic cells with no surface, chosen from four or five for a low energy and no strong Bragg peak, though so small a cell can be partly ordered or demixed. Learned potentials quenched them from the melt (NEP89, under 1 GPa, at about 7 and 30 K/ps; PET-MAD-S 1.6 at about 50 K/ps). The learned PET-MAD-S 1.6 annealed each briefly and kept whichever of 570 or more local disturbances, swaps of unlike atoms among them, lowered it, and r²SCAN relaxed it to about zero stress. Such a glass can still settle further, and a deposited film can be more porous, less pure or crystalline.", "atoms_in_a_cell": {"Ru": 50, "Zr": 50}, "in_r²SCAN_without_spin": {"density_g_cm3": 8.82, "one_cell's_rough_bulk_modulus_GPa": 170, "states_at_the_Fermi_level_per_eV_and_atom": 0.71}}, "over_the_voids": {"solution_energy_eV": {"count": 6, "mean": {"r²SCAN": -2.02, "PBEsol": -2.05, "RPBE": -1.76}, "r²SCAN's_range": [-2.49, -1.76], "r²SCAN's_standard_error": 0.12, "methods'_agreement_beyond_0.05_eV": {"on_each_member's_sign": {"agree": 6, "disagree": 0}, "on_each_pair's_order": {"agree": 12, "disagree": 0, "too_close_to_tell": 3}}}, "barrier_eV": {"count": 6, "mean": {"r²SCAN": 0.75, "PBEsol": 0.75, "RPBE": 0.67}, "r²SCAN's_range": [0.32, 1.17], "r²SCAN's_standard_error": 0.12, "methods'_agreement_beyond_0.05_eV": {"on_each_member's_sign": {"agree": 6, "disagree": 0}, "on_each_pair's_order": {"agree": 14, "disagree": 1}}}, "top_over_the_element_eV": {"count": 6, "mean": {"r²SCAN": -1.27, "PBEsol": -1.3, "RPBE": -1.09}, "r²SCAN's_range": [-1.63, -0.85], "r²SCAN's_standard_error": 0.12, "methods'_agreement_beyond_0.05_eV": {"on_each_member's_sign": {"agree": 6, "disagree": 0}, "on_each_pair's_order": {"agree": 14, "disagree": 1}}}}, "voids": [{"cell": 1, "solution_energy_eV": {"r²SCAN": -1.81, "PBEsol": -1.85, "RPBE": -1.6}, "barrier_eV": {"r²SCAN": 0.97, "PBEsol": 1.04, "RPBE": 0.93}, "top_over_the_element_eV": {"r²SCAN": -0.85, "RPBE": -0.67}, "end_over_start_eV": {"r²SCAN": -0.13, "PBEsol": -0.34, "RPBE": -0.14}, "log10_of_the_hop's_rate_per_s": {"100 °C": {"r²SCAN": -0.2, "PBEsol": -1.2, "RPBE": 0.3, "spread": 1.5}, "400 °C": {"r²SCAN": 5.9, "PBEsol": 5.3, "RPBE": 6.2, "spread": 0.9}}, "in_r²SCAN": {"start's_distance_from_the_void_Å": 0.9, "at_the_start": {"neighbours": {"Ru": {"count": 4, "shortest_Å": 2.24, "mean_Å": 2.33}, "Zr": {"count": 5, "shortest_Å": 2.66, "mean_Å": 2.87}}, "charge_e": -0.84, "volume_Å³": 15.5, "moment_μB": 0.0, "atoms_near": "Ru -0.01 -0.85 2.08; Ru 1.36 -0.75 -1.71; Ru -2.26 0.27 0.39; Ru -0.25 1.97 1.46; Zr -1.34 -0.30 -2.27; Zr 1.37 2.14 -0.81; Zr 2.67 -0.04 1.11; Zr 1.22 -2.73 0.04; Zr -1.88 -2.47 0.52; Zr -1.83 2.79 -1.26"}, "host_atoms_displaced_over_1_Å_at_the_start": {"Zr": 1}, "rise_in_the_cell's_pressure_on_insertion_GPa": 1.67, "estimated_change_at_a_relaxed_volume_eV": {"solution_energy": -0.1, "barrier": -0.01}, "at_the_top": {"neighbours": {"Ru": {"count": 3, "shortest_Å": 2.24, "mean_Å": 2.32}, "Zr": {"count": 7, "shortest_Å": 2.67, "mean_Å": 3.01}}, "charge_e": -0.87, "volume_Å³": 17.3, "moment_μB": 0.0}, "moving_most_across_the_top": "the guest", "at_the_end": {"neighbours": {"Ru": {"count": 4, "shortest_Å": 2.46, "mean_Å": 2.68}, "Zr": {"count": 6, "shortest_Å": 2.75, "mean_Å": 2.87}}, "charge_e": -1.23, "volume_Å³": 19.6, "moment_μB": 0.0}, "jump_Å": 1.82, "neighbours_left_behind": 2, "other_atoms_that_moved_over_1_Å": ["Ru 2.4", "Zr 1.2", "Ru 1.2"], "band": [[0.0, 0.0], [0.1, 0.03], [0.2, -0.02], [0.1, 0.14], [0.4, 0.47], [0.9, 0.92], [1.2, 0.73], [1.4, 0.37], [1.6, 0.13], [1.7, -0.06], [1.8, -0.14]], "band's_warnings": ["neb_end_point"], "other_bands'_tops_eV": ["0.93", "1.01", "1.01", "1.19 (unfinished)", "1.24 (unfinished)", "1.41 (unfinished)"], "moved_with_spin": false, "rise_in_the_cell's_pressure_from_start_to_top_GPa": 0.11}}, {"cell": 1, "solution_energy_eV": {"r²SCAN": -2.49, "PBEsol": -2.44, "RPBE": -2.12}, "barrier_eV": {"r²SCAN": 1.17, "PBEsol": 1.23, "RPBE": 1.05}, "top_over_the_element_eV": {"r²SCAN": -1.31, "RPBE": -1.07}, "end_over_start_eV": {"r²SCAN": 0.96, "PBEsol": 1.06, "RPBE": 0.85}, "log10_of_the_hop's_rate_per_s": {"100 °C": {"r²SCAN": -3.0, "PBEsol": -3.7, "RPBE": -1.3, "spread": 2.4}, "400 °C": {"r²SCAN": 4.4, "PBEsol": 3.9, "RPBE": 5.3, "spread": 1.4}}, "in_r²SCAN": {"start's_distance_from_the_void_Å": 3.4, "at_the_start": {"neighbours": {"Ru": {"count": 3, "shortest_Å": 2.27, "mean_Å": 2.35}, "Zr": {"count": 6, "shortest_Å": 2.56, "mean_Å": 2.84}}, "charge_e": -1.14, "volume_Å³": 17.1, "moment_μB": 0.0, "atoms_near": "Ru -1.45 0.45 -1.69; Ru 0.36 -1.16 2.05; Ru 1.30 -0.12 -2.01; Zr 2.44 0.25 0.71; Zr -2.06 -1.92 0.01; Zr -2.34 1.24 0.99; Zr 0.70 2.75 -0.32; Zr 1.08 -2.66 -0.25; Zr 0.38 1.53 2.65; Ru -0.56 -2.28 -2.28"}, "host_atoms_displaced_over_1_Å_at_the_start": {}, "rise_in_the_cell's_pressure_on_insertion_GPa": 0.83, "estimated_change_at_a_relaxed_volume_eV": {"solution_energy": -0.02, "barrier": -0.06}, "at_the_top": {"neighbours": {"Ru": {"count": 2, "shortest_Å": 2.26, "mean_Å": 2.28}, "Zr": {"count": 4, "shortest_Å": 2.58, "mean_Å": 2.67}}, "charge_e": -1.18, "volume_Å³": 19.6, "moment_μB": 0.0}, "moving_most_across_the_top": "the guest", "at_the_end": {"neighbours": {"Ru": {"count": 3, "shortest_Å": 2.26, "mean_Å": 2.37}, "Zr": {"count": 4, "shortest_Å": 2.58, "mean_Å": 2.68}}, "charge_e": -1.21, "volume_Å³": 18.3, "moment_μB": 0.0}, "jump_Å": 2.17, "neighbours_left_behind": 5, "other_atoms_that_moved_over_1_Å": ["Ru 1.4"], "band": [[0.0, 0.0], [0.1, 0.12], [0.3, 0.5], [0.9, 1.1], [1.3, 1.12], [1.6, 1.15], [1.9, 1.06], [2.2, 0.94]], "other_bands'_tops_eV": ["1.15", "1.17", "1.49 (unfinished)", "1.58 (unfinished)", "1.58 (unfinished)"], "moved_with_spin": false, "rise_in_the_cell's_pressure_from_start_to_top_GPa": 0.7}}, {"cell": 2, "solution_energy_eV": {"r²SCAN": -2.3, "PBEsol": -2.26, "RPBE": -2.04}, "barrier_eV": {"r²SCAN": 0.78, "PBEsol": 0.63, "RPBE": 0.67}, "top_over_the_element_eV": {"r²SCAN": -1.52, "PBEsol": -1.63, "RPBE": -1.36}, "end_over_start_eV": {"r²SCAN": -0.89, "PBEsol": -1.04, "RPBE": -0.89}, "log10_of_the_hop's_rate_per_s": {"100 °C": {"r²SCAN": 2.3, "PBEsol": 4.4, "RPBE": 3.8, "spread": 2.1}, "400 °C": {"r²SCAN": 7.3, "PBEsol": 8.5, "RPBE": 8.1, "spread": 1.2}}, "in_r²SCAN": {"start's_distance_from_the_void_Å": 0.5, "at_the_start": {"neighbours": {"Ru": {"count": 2, "shortest_Å": 2.33, "mean_Å": 2.39}, "Zr": {"count": 6, "shortest_Å": 2.52, "mean_Å": 2.7}}, "charge_e": -1.43, "volume_Å³": 18.7, "moment_μB": 0.0, "atoms_near": "Ru -1.57 1.52 -0.82; Ru -0.06 -1.41 2.01; Zr 2.38 -0.46 0.71; Zr 0.07 -2.55 -0.78; Zr -2.36 0.03 1.27; Zr 0.01 1.80 2.08; Zr 1.17 0.10 -2.52; Zr 0.95 2.55 -0.73; Ru -2.85 -1.54 -1.26"}, "host_atoms_displaced_over_1_Å_at_the_start": {}, "rise_in_the_cell's_pressure_on_insertion_GPa": 1.32, "estimated_change_at_a_relaxed_volume_eV": {"solution_energy": -0.06, "barrier": 0.02}, "at_the_top": {"neighbours": {"Ru": {"count": 2, "shortest_Å": 2.33, "mean_Å": 2.35}, "Zr": {"count": 4, "shortest_Å": 2.56, "mean_Å": 2.67}}, "charge_e": -1.23, "volume_Å³": 19.1, "moment_μB": 0.0, "atoms_near": "Ru 1.78 0.84 1.25; Ru -2.27 -0.39 -0.48; Zr 0.30 -1.09 -2.30; Zr -1.46 2.23 -0.12; Zr 1.30 -1.98 1.30; Zr -0.89 0.40 2.56; Ru 0.23 2.19 -2.31; Zr -1.04 -3.14 -0.24; Ru 2.85 -1.51 -0.97; Zr 2.76 1.20 -1.53"}, "moving_most_across_the_top": "the guest", "at_the_end": {"neighbours": {"Ru": {"count": 3, "shortest_Å": 2.34, "mean_Å": 2.42}, "Zr": {"count": 6, "shortest_Å": 2.63, "mean_Å": 2.8}}, "charge_e": -1.16, "volume_Å³": 17.6, "moment_μB": 0.0}, "jump_Å": 2.39, "neighbours_left_behind": 3, "other_atoms_that_moved_over_1_Å": ["Zr 2.2", "Ru 1.7"], "band": [[0.0, 0.0], [0.2, 0.14], [0.5, 0.32], [0.5, 0.39], [0.5, 0.19], [0.9, 0.5], [1.7, 0.83], [2.4, 0.19], [2.5, -0.35], [2.5, -0.79], [2.4, -0.95]], "other_bands'_tops_eV": ["1.46 (unfinished)", "1.82 (unfinished)", "0.97 (unfinished)"], "proposed_paths_that_gave_no_band": 1, "moved_with_spin": false, "rise_in_the_cell's_pressure_from_start_to_top_GPa": -0.24}}, {"cell": 2, "solution_energy_eV": {"r²SCAN": -1.76, "RPBE": -1.55}, "barrier_eV": {"r²SCAN": 0.69, "PBEsol": 0.68, "RPBE": 0.57}, "top_over_the_element_eV": {"r²SCAN": -1.07, "PBEsol": -1.11, "RPBE": -0.98}, "end_over_start_eV": {"r²SCAN": -0.63, "PBEsol": -0.73, "RPBE": -0.61}, "log10_of_the_hop's_rate_per_s": {"100 °C": {"r²SCAN": 3.5, "PBEsol": 3.7, "RPBE": 5.2, "spread": 1.7}, "400 °C": {"r²SCAN": 8.0, "PBEsol": 8.1, "RPBE": 8.9, "spread": 0.9}}, "in_r²SCAN": {"start's_distance_from_the_void_Å": 1.6, "at_the_start": {"neighbours": {"Ru": {"count": 1, "shortest_Å": 2.3, "mean_Å": 2.3}, "Zr": {"count": 7, "shortest_Å": 2.55, "mean_Å": 2.79}}, "charge_e": -1.64, "volume_Å³": 21.5, "moment_μB": 0.0, "atoms_near": "Ru -2.24 0.14 0.52; Zr 2.45 -0.41 0.58; Zr 1.32 0.28 -2.33; Zr -0.23 -1.74 2.08; Zr -1.59 -0.20 -2.28; Zr -1.31 2.48 -0.45; Zr 0.53 -2.64 -0.95; Zr 0.42 1.72 2.50; Zr -2.67 -2.37 0.09"}, "host_atoms_displaced_over_1_Å_at_the_start": {"Ru": 1}, "rise_in_the_cell's_pressure_on_insertion_GPa": 1.45, "estimated_change_at_a_relaxed_volume_eV": {"solution_energy": -0.07, "barrier": 0.0}, "at_the_top": {"neighbours": {"Ru": {"count": 1, "shortest_Å": 2.29, "mean_Å": 2.29}, "Zr": {"count": 5, "shortest_Å": 2.49, "mean_Å": 2.6}}, "charge_e": -1.44, "volume_Å³": 19.8, "moment_μB": 0.0}, "moving_most_across_the_top": "the guest", "at_the_end": {"neighbours": {"Ru": {"count": 4, "shortest_Å": 2.29, "mean_Å": 2.33}, "Zr": {"count": 4, "shortest_Å": 2.64, "mean_Å": 2.71}}, "charge_e": -0.84, "volume_Å³": 14.9, "moment_μB": 0.0}, "jump_Å": 4.45, "neighbours_left_behind": 7, "other_atoms_that_moved_over_1_Å": ["Ru 1.3"], "band": [[0.0, 0.0], [0.2, 0.2], [1.2], [1.8, 0.25], [1.9, 0.55], [2.4, 0.78], [2.8, 0.71], [3.4, 0.24], [3.7, -0.04], [4.1, -0.25], [4.5, -0.63]], "other_bands'_tops_eV": ["0.81", "0.82", "1.06 (unfinished)", "1.22 (unfinished)", "1.53 (unfinished)"], "proposed_paths_that_gave_no_band": 1, "moved_with_spin": false, "rise_in_the_cell's_pressure_from_start_to_top_GPa": 0.02}}, {"cell": 3, "barrier_eV": {"PBEsol": 0.57, "RPBE": 0.5}, "end_over_start_eV": {"PBEsol": 0.12, "RPBE": -0.04}, "log10_of_the_hop's_rate_per_s": {"100 °C": {"r²SCAN": 5.0, "PBEsol": 5.2, "RPBE": 6.2, "spread": 1.2}, "400 °C": {"r²SCAN": 8.8, "PBEsol": 8.9, "RPBE": 9.4, "spread": 0.6}}, "in_r²SCAN": {"start's_distance_from_the_void_Å": 0.3, "at_the_start": {"neighbours": {"Ru": {"count": 3, "shortest_Å": 2.34, "mean_Å": 2.39}, "Zr": {"count": 5, "shortest_Å": 2.62, "mean_Å": 2.66}}, "charge_e": -1.2, "volume_Å³": 17.3, "moment_μB": 0.0, "atoms_near": "Ru 0.98 1.13 1.80; Ru -1.85 0.26 -1.49; Ru 2.06 -1.33 0.02; Zr -2.37 -0.31 1.08; Zr 0.36 -1.66 2.02; Zr -0.06 -1.77 -1.98; Zr 2.18 1.33 -0.77; Zr -0.81 2.61 0.00; Zr 0.03 1.39 -3.10; Ru 2.25 -0.66 -2.61"}, "host_atoms_displaced_over_1_Å_at_the_start": {}, "rise_in_the_cell's_pressure_on_insertion_GPa": 1.0, "estimated_change_at_a_relaxed_volume_eV": {"solution_energy": -0.04, "barrier": -0.02}, "at_the_top": {"neighbours": {"Ru": {"count": 2, "shortest_Å": 2.3, "mean_Å": 2.37}, "Zr": {"count": 6, "shortest_Å": 2.47, "mean_Å": 2.83}}, "charge_e": -1.39, "volume_Å³": 20.1, "moment_μB": 0.0, "atoms_near": "Ru 1.73 0.84 1.26; Ru -1.22 -0.23 -2.10; Zr -2.10 -1.26 0.30; Zr -0.13 2.38 -0.90; Zr 1.03 -2.11 1.10; Zr 2.53 0.41 -1.27; Zr -0.28 0.57 3.17; Zr 0.48 -2.23 -2.32; Zr -2.31 2.13 1.45"}, "moving_most_across_the_top": "the guest", "at_the_end": {"neighbours": {"Ru": {"count": 2, "shortest_Å": 2.41, "mean_Å": 2.63}, "Zr": {"count": 6, "shortest_Å": 2.51, "mean_Å": 2.71}}, "charge_e": -1.55, "volume_Å³": 20.4, "moment_μB": 0.0}, "jump_Å": 2.49, "neighbours_left_behind": 4, "other_atoms_that_moved_over_1_Å": [], "band": [[0.0, 0.0], [0.3, -0.03], [1.1, 0.55], [1.7, 0.42], [1.8, 0.42], [2.2, 0.42], [2.5, 0.1]], "band's_warnings": ["neb_end_point"], "other_bands'_tops_eV": ["0.55", "0.56", "0.56", "1.07 (unfinished)", "1.12 (unfinished)"], "moved_with_spin": false, "rise_in_the_cell's_pressure_from_start_to_top_GPa": 0.24}}, {"cell": 3, "solution_energy_eV": {"r²SCAN": -1.96, "PBEsol": -2.08, "RPBE": -1.72}, "barrier_eV": {"r²SCAN": 0.32, "PBEsol": 0.34, "RPBE": 0.3}, "top_over_the_element_eV": {"r²SCAN": -1.63, "PBEsol": -1.73, "RPBE": -1.42}, "end_over_start_eV": {"r²SCAN": 0.22, "PBEsol": 0.23, "RPBE": 0.19}, "log10_of_the_hop's_rate_per_s": {"100 °C": {"r²SCAN": 8.5, "PBEsol": 8.3, "RPBE": 8.9, "spread": 0.6}, "400 °C": {"r²SCAN": 10.7, "PBEsol": 10.6, "RPBE": 10.9, "spread": 0.3}}, "in_r²SCAN": {"start's_distance_from_the_void_Å": 0.9, "at_the_start": {"neighbours": {"Ru": {"count": 3, "shortest_Å": 2.33, "mean_Å": 2.47}, "Zr": {"count": 6, "shortest_Å": 2.59, "mean_Å": 2.8}}, "charge_e": -1.27, "volume_Å³": 18.8, "moment_μB": 0.0}, "host_atoms_displaced_over_1_Å_at_the_start": {}, "rise_in_the_cell's_pressure_on_insertion_GPa": 0.87, "estimated_change_at_a_relaxed_volume_eV": {"solution_energy": -0.03, "barrier": 0.0}, "at_the_top": {"neighbours": {"Ru": {"count": 3, "shortest_Å": 2.29, "mean_Å": 2.59}, "Zr": {"count": 5, "shortest_Å": 2.55, "mean_Å": 2.72}}, "charge_e": -1.27, "volume_Å³": 19.2, "moment_μB": 0.0, "atoms_near": "Ru -1.30 -1.59 1.02; Zr 1.65 1.95 -0.07; Zr -0.92 0.38 -2.44; Ru -2.65 0.35 -0.26; Zr 0.25 -2.55 -0.95; Ru 1.80 -0.75 -1.99; Zr 0.88 -0.95 2.51; Zr -0.74 1.81 2.11; Zr 3.34 -0.68 0.33; Zr -1.82 2.99 -0.61; Ru -2.14 -2.11 -1.97"}, "moving_most_across_the_top": "the guest", "at_the_end": {"neighbours": {"Ru": {"count": 2, "shortest_Å": 2.37, "mean_Å": 2.41}, "Zr": {"count": 6, "shortest_Å": 2.51, "mean_Å": 2.74}}, "charge_e": -1.36, "volume_Å³": 18.8, "moment_μB": 0.0}, "jump_Å": 2.28, "neighbours_left_behind": 4, "other_atoms_that_moved_over_1_Å": ["Zr 1.1"], "band": [[0.0, 0.0], [0.3, 0.08], [0.7, 0.15], [1.1, 0.23], [1.6], [2.0, 0.34], [2.3, 0.26]], "other_bands'_tops_eV": ["0.44", "1.51 (unfinished)", "1.73 (unfinished)"], "moved_with_spin": false, "rise_in_the_cell's_pressure_from_start_to_top_GPa": -0.05}}], "run_times": ["a search for paths on the learned potential PET-MAD-S 1.6 (101 atoms): 2,335 s on 16 vCPUs (Intel Xeon).", "r²SCAN relaxations and elastic bands in our DFT code, for a guest in a void, 13 runs (101 atoms): 43 to 127 s each on one H100.", "searches for saddles and their ends with a learned potential, and not DFT, 6 runs (101 atoms): 59 to 124 s each on one shared H100.", "a search for paths on the learned potential PET-MAD-S 1.6 (101 atoms): 2,030 s on 4 vCPUs (AMD EPYC).", "searches for lower electronic states, and single points in r²SCAN, PBEsol and RPBE, in our DFT code, 7 runs (100 to 101 atoms): 48 to 129 s each on one H100.", "r²SCAN relaxation of an element's crystal in our DFT code (4 atoms): 27 s on 8 vCPUs (AMD EPYC).", "PBEsol relaxation of an element's crystal in our DFT code (4 atoms): 21 s on 8 vCPUs (AMD EPYC).", "RPBE relaxation of an element's crystal in our DFT code (4 atoms): 36 s on 8 vCPUs (AMD EPYC).", "searches for lower electronic states, and single points in r²SCAN, PBEsol and RPBE, in our DFT code, 2 runs (100 atoms): 42 to 43 s each on one H200."]}